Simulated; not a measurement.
{"formula": "Nb5Pd", "space_group": "Cmmm", "property": "Bader charges", "method": {"name": "r²SCAN, with Bader's analysis of the density", "program": "our DFT code", "known_error": "In our tests on over 100 crystals, our DFT code's and VASP's mean charges of an element differed by 0.01 e in the median, and by about 0.3 e at most, in perchlorates, where our DFT code's match a calculation with all the electrons."}, "notes": ["Sites are numbered by element in the order of the structure's list, and are given only where an element's atoms differ by 0.05 e or more.", "A Bader charge is not an oxidation state: in a salt it's usually smaller, and in an alloy it also counts how the atoms share the space.", "Our own script averages the atoms' charges, and gives any maximum of the density on a bond between two like atoms of a non-metal or metalloid to those atoms.", "Electrons between the atoms, as in an electride, count as an atom's unless the density has a maximum there."], "structure": {"cell": {"a": 4.658, "b": 13.516, "c": 3.319}, "sites": [["Nb", "2a", 0, 0, 0], ["Nb", "4i", 0, 0.3313, 0], ["Nb", "4j", 0, 0.1631, 0.5], ["Pd", "2c", 0.5, 0, 0.5]], "relaxed_in": "r²SCAN", "starting_structure": "a calculated one from the Alexandria database"}, "values": {"mean_charges_e": {"Nb": 0.25, "Pd": -1.27}, "charges_of_unlike_sites_e": {"Nb1": 0.5, "Nb2": 0.34, "Nb3": 0.05}, "mean_basin_volumes_Å3": {"Nb": 16.9, "Pd": 20.0}}, "ground_state": {"method": "r²SCAN", "program": "our DFT code", "energy_above_hull_meV_per_atom": 35, "magnetic_order": "none"}, "run_times": {"this_property": ["Our DFT code, r²SCAN single point with Bader charges (6 atoms, 864 k-points): 24 s on 4 vCPUs (AMD EPYC)."]}}